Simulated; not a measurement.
{"formula": "Cu2HgGeTe2Se2", "space_group": "C2", "property": "plasma frequency and Fermi velocity", "method": {"name": "r²SCAN+rVV10", "program": "The DFT code and BoltzTraP2 26.3.1", "known_error": "In our tests on 28 metals, its plasma frequencies missed the measured ones by 13% in the median and were mostly too high, most of all in the magnets Fe and FeSn, at 1.7 and 2.6 times the measured."}, "notes": ["The remaining notes are on the crystal's structure and ground state.", "r²SCAN+rVV10 puts Cu's and Ag's filled d levels too high, so such a compound's gap is typically 0.6 to 1.1 eV too narrow, and can close."], "caution": "Some of these results are doubtful; see the notes after them.", "values": {"plasma_frequency_eV": null, "rms_fermi_velocity_1e5_m_per_s": null, "resistivity_times_mean_free_path_1e-16_ohm_m2": null}, "structure": {"cell": {"a": 12.838, "b": 5.965, "c": 5.95, "beta": 116.75}, "sites": [["Cu", "4c", 0.2498, 0, 0.2773], ["Hg", "2a", 0, 0.5035, 0], ["Ge", "2b", 0, 0.0315, 0.5], ["Te", "4c", 0.1416, 0.7773, 0.8699], ["Se", "4c", 0.134, 0.2424, 0.3976]], "relaxed_in": "r²SCAN+rVV10", "starting_structure": "a calculated one from the Open Quantum Materials Database"}, "ground_state": {"method": "r²SCAN+rVV10", "program": "dft", "energy_above_hull_meV_per_atom": 20, "magnetic_order": "none"}, "notes_on_the_results": {"notes": ["BoltzTraP2 interpolated the bands from 13741 irreducible k-points. The sums over the Fermi surface are at 300 K, without spin–orbit coupling. The plasma frequency is Drude's, unscreened. All electrons are taken to have one mean free path λ, which isn't calculated. Correlations that make electrons heavier are left out. The figures below failed a check, so they are only a guide, and aren't given as values.", "The plasma frequency is 0.26 eV at 12° from the normal to the ab plane, 0.23 along b and 0.20 at 12° from a, with a root mean square of 0.23. The root-mean-square velocity is 2.85 × 10⁵ m/s.", "The resistivity times λ is 2200 × 10⁻¹⁶ Ω m² at 14° from the normal to the ab plane, 2800 along b and 4100 at 14° from a, with a harmonic mean of 2900. A product of over 999 isn't given as a value, since it is only rough, and the k-mesh's noise can make it far too low.", "With under 0.02 states per eV and atom at the Fermi level the sums are unsure, since the k-meshes may miss or misjudge such small pockets of carriers. The valence and conduction bands overlap by next to nothing, if at all, so the number of carriers depends strongly on the temperature."]}, "run_times": {"this_property": ["r²SCAN+rVV10 single point with band energies, 22 runs (8 atoms, 216 k-points): from 17 s (bands at 104 k-points) to 97 s (bands at 1,718 k-points) on 16 vCPUs (AMD EPYC), summing to 21 min.", "BoltzTraP2, band interpolation and Boltzmann transport, 4 runs (8 atoms, 4 bands): from 3 s (104 irreducible k-points) to 25 s (2,130 irreducible k-points) on 4 vCPUs (AMD EPYC), summing to 36 s.", "BoltzTraP2, band interpolation and Boltzmann transport, 2 runs (8 atoms, 4 bands): 1.9 min (6,388 irreducible k-points) and 8.4 min (13,741 irreducible k-points) on 32 vCPUs.", "Together these used 11 vCPU-hours."]}}